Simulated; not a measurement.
{"formula": "Mg4Ga2N", "space_group": "I4_1/amd", "property": "Bader charges", "method": {"name": "r²SCAN, with Bader's analysis of the density", "program": "our DFT code", "known_error": "In our tests on over 100 crystals, our DFT code's and VASP's mean charges of an element differed by 0.01 e in the median, and by about 0.3 e at most, in perchlorates, where our DFT code's match a calculation with all the electrons."}, "notes": ["A Bader charge is not an oxidation state: in a salt it's usually smaller, and in an alloy it also counts how the atoms share the space.", "Our own script averages the atoms' charges, and gives any maximum of the density on a bond between two like atoms of a non-metal or metalloid to those atoms.", "Electrons between the atoms, as in an electride, count as an atom's unless the density has a maximum there."], "values": {"mean_charges_e": {"Mg": 1.61, "Ga": -1.9, "N": -2.62}, "mean_basin_volumes_Å3": {"Mg": 6.1, "Ga": 33.8, "N": 21.0}}, "structure": {"origin_choice": 2, "cell": {"a": 4.225, "c": 25.279}, "sites": [["Mg", "8e", 0, 0.25, 0.1222], ["Mg", "8e", 0, 0.25, 0.7916], ["Ga", "8e", 0, 0.25, 0.2839], ["N", "4a", 0, 0.75, 0.125]], "relaxed_in": "r²SCAN", "starting_structure": "a calculated one, made by putting other elements into a structure from the Materials Project or the Crystallography Open Database and relaxing it with the learned potential PET-OMat"}, "ground_state": {"method": "r²SCAN", "program": "our DFT code", "energy_above_hull_meV_per_atom": 0, "magnetic_order": "none"}, "run_times": {"this_property": ["Our DFT code, r²SCAN single point with Bader charges (14 atoms, 400 k-points): 18 s on 4 vCPUs (AMD EPYC)."]}}